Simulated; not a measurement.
{"formula": "CeMoO4Cl", "space_group": "Pc", "property": "a calculation that gave no result", "of": "the paramagnet's gap, local moments and mass enhancement, from its d electrons' repulsion", "method": {"name": "DFT+DMFT, starting from the crystal as relaxed in r²SCAN+U (U = 1 eV on Ce and 2.7 eV on Mo)", "program": "Quantum ESPRESSO 7.5", "settings": {"double_counting": "following", "kelvin": 600, "anion_u": true}, "in_general": "Dynamical mean-field theory solves open d shells' density–density repulsion by quantum Monte Carlo, without magnetic order, spin–orbit coupling or correlations between atoms. It starts from DFT, with a fixed U lowering anions' p levels. U is from linear response (±0.5 eV), and J 70% of the atom's. Gaps are mostly within 1 eV of measurement (Fe₂O₃'s is nearly doubled), γ within about threefold. Some Mott insulators stay metallic. Its bands are r²SCAN's, or PBEsol's if that loop fails, lets a d count run away or loses a high spin. In our tests its gaps on r²SCAN's and PBEsol's bands differed by up to about 0.8 eV, either way. On r²SCAN's its γ was lower in 9 of 10 metals, typically by 15%, and so further below measurement in 8. On r²SCAN's bands over a third of the high-spin oxides of Mn, Fe and Co didn't settle, and so got no values. On PBEsol's, the fluoride MnF₂'s gap is 2 to 4 eV too narrow. Quantum ESPRESSO gives the bands and U. TRIQS gives the orbitals and lattice sums, and w2dynamics the Monte Carlo, which TRIQS repeats. Our own scripts run the loop, fit the self-energy, and derive gaps, masses and γ."}, "notes": ["Its times may leave out other runs that it had begun."], "structure": {"cell": {"a": 9.585, "b": 5.846, "c": 7.906, "beta": 90.02}, "sites": [["Ce", "2a", 0, 0.053, 0], ["Ce", "2a", 0.419, 0.4463, 0.2489], ["Mo", "2a", 0.5666, 0.0019, 0.0325], ["Mo", "2a", 0.8526, 0.494, 0.7816], ["O", "2a", 0.4745, 0.2686, 0.5256], ["O", "2a", 0.4811, 0.2619, 0.9672], ["O", "2a", 0.5534, 0.0662, 0.2518], ["O", "2a", 0.6733, 0.5079, 0.2438], ["O", "2a", 0.7459, 0.016, 0.4973], ["O", "2a", 0.8649, 0.4318, 0.0013], ["O", "2a", 0.9391, 0.2311, 0.2757], ["O", "2a", 0.9441, 0.2388, 0.7177], ["Cl", "2a", 0.1876, 0.4852, 0.9961], ["Cl", "2a", 0.2316, 0.0113, 0.2487]], "relaxed_in": "r²SCAN+U (U = 1 eV on Ce and 2.7 eV on Mo)", "starting_structure": "a measured one from the Crystallography Open Database"}, "notes_on_the_results": {"notes": ["In PBEsol without spin, the d shells of Mo1 and Mo2 have under 0.25 states in the nearest 1.5 eV of the filled bands or of the empty ones. That is this method's cut-off, so it finds no open shell to correlate. Ce is taken as trivalent, as its moment in the ground state suggests, and Nd's pseudopotential, which has no 4f levels, stands in for it."]}, "run_times": {"this_calculation": ["Quantum ESPRESSO, PBEsol ground state with its orbital projections (28 atoms): 71 s on 16 vCPUs (Intel Xeon)."]}}